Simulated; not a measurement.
{"formula": "Sn4Se3S", "space_group": "P2/c", "property": "Mössbauer parameters", "of": {"nucleus": "119Sn"}, "method": {"name": "r²SCAN+rVV10", "program": "dft", "known_error": "In our tests its isomer shifts missed 27 measured ones by 0.12 mm/s on average, and its splittings were typically a quarter off, and too large for tin(II)."}, "notes": ["The parameters are for atoms at rest. Velocities are for the γ ray of 23.87 keV. The splitting has the sign of eQVzz, for the excited level's tabulated quadrupole moment Q of −132 mb (Stone, IAEA, INDC(NDS)-0833, 2021). A site's number counts its element's sites in the structure's order.", "The isomer shift is against CaSnO₃ or SnO₂, from the density at the nucleus by a straight line that is fitted to the measured shifts of 27 sites. How well it ranks similar crystals hasn't been tested.", "Spin–orbit coupling is left out, which can move the gradients at and beside Sn. In our tests it moved some heavy elements' by next to nothing, and Bi's in Bi₂Se₃ by over half.", "The remaining notes are on the crystal's structure and ground state.", "The ground state's two gaps alone don't show whether spin–orbit coupling has inverted the bands."], "caution": "The crystal's structure or ground state is in some doubt; see the notes after the results.", "values": {"sites": {"Sn1": {"isomer_shift_mm_per_s": 3.67, "quadrupole_splitting_mm_per_s": -0.1, "Vzz_1e21_V_per_m2": 1.15, "asymmetry": 0.48, "Vzz_axis": "towards a neighbouring S"}, "Sn2": {"isomer_shift_mm_per_s": 3.71, "quadrupole_splitting_mm_per_s": -0.23, "Vzz_1e21_V_per_m2": 2.58, "asymmetry": 0.68, "Vzz_axis": "along its bonds to S and Se"}}, "mean_isomer_shift_mm_per_s": 3.69}, "structure": {"cell": {"a": 7.249, "b": 8.463, "c": 7.277, "beta": 109.71}, "sites": [["Sn", "4g", 0.2572, 0.1353, 0.0081], ["Sn", "4g", 0.2532, 0.3723, 0.4949], ["Se", "2e", 0, 0.1365, 0.25], ["Se", "2e", 0, 0.625, 0.25], ["Se", "2f", 0.5, 0.8743, 0.25], ["S", "2f", 0.5, 0.3597, 0.25]], "relaxed_in": "r²SCAN+rVV10", "starting_structure": "a calculated one from the Alexandria database"}, "ground_state": {"method": "r²SCAN+rVV10", "program": "dft", "energy_above_hull_meV_per_atom": 58, "magnetic_order": "none"}, "notes_on_the_results": {"notes": ["By Löwdin's projections, Sn1's valence shell holds 1.87 s and 1.75 p electrons, of which the p orbital along the axis of Vzz holds 0.57 electrons, and the two across it 0.59 each on average; Sn2's valence shell holds 1.88 s and 1.73 p electrons, of which the p orbital along the axis of Vzz holds 0.56 electrons, and the two across it 0.58 each on average. These counts move charge from anions to cations, so they compare only between sites with like neighbours, and to about 0.03 electron. In our tests an imbalance of under 0.2 electron followed the gradient poorly. In a few test crystals an s electron was worth about +3.6 mm/s of shift, and a p electron −0.4.", "The remaining notes are on the crystal's structure and ground state.", "Started from a learned potential's guess instead, DFT relaxes the crystal into another form, with space group P2/c and 26.54 Å³ per atom, which is 4 meV per atom lower.", "Another structure of this formula, one from OQMD in space group Pm, lies 54 meV per atom below the crystal.", "The ground state's bands, in r²SCAN+rVV10, touch or overlap only slightly, and that functional can close a real gap."]}, "run_times": {"this_property": ["r²SCAN+rVV10 single point with electric field gradients (16 atoms, 5×5×5 k-mesh): 15 s on 16 vCPUs (AMD EPYC).", "r²SCAN+rVV10 single point (16 atoms, 5×5×5 k-mesh): 22 s on 16 vCPUs (AMD EPYC).", "Together these used 9.9 vCPU-minutes."]}}